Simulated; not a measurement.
{"formula": "RbLiTlSe2", "space_group": "C2/m", "property": "optical response and colour of a metal", "method": {"name": "r²SCAN+rVV10", "program": "dft", "known_error": "In our tests on 21 metals, its reflectance near 633 nm missed the measured one by 4 percentage points in the median, but by 19 to 28 in copper, TiN and AuAl₂, and in an earlier test by 38 in VN."}, "notes": ["The spectrum is that of independent particles, without local fields or spin–orbit coupling. The free electrons' damping isn't calculated, but taken as 0.1 eV. The transitions between bands are smeared by 0.1 eV, and their lifetimes, which would smooth peaks and dips, are left out.", "A reflectance is a flat surface's at normal incidence, and the colour is that of its mirror reflection in daylight. They and ε are means over polarisations. The film is free-standing and has that mean ε, and the sunlight is AM1.5G. The sphere is far smaller than the wavelength, and a value for a range is a mean over photon energy. The dip is the lowest clear local minimum from 390 to 750 nm, and its place is only rough.", "The lowest plasmon is taken as the first energy at which ε₁ rises through zero with an ε₂ under 2, or under 5 if that zero is sharp. The strongest peak of energy loss can lie far higher."], "caution": "Some of these results are doubtful; see the notes after them.", "structure": {"cell": {"a": 13.413, "b": 5.18, "c": 9.191, "beta": 101.13}, "sites": [["Rb", "4i", 0.1617, 0, 0.1815], ["Li", "4i", 0.1664, 0, 0.558], ["Tl", "4i", 0.4431, 0, 0.2827], ["Se", "4i", 0.1063, 0, 0.8054], ["Se", "4i", 0.3583, 0, 0.5552]], "relaxed_in": "r²SCAN+rVV10", "starting_structure": "a calculated one from the Alexandria database"}, "values": {"unscreened_plasma_energy_of_free_electrons_eV": 2.95, "least_unscreened_plasma_energy_over_polarisations_eV": 0.11, "polarisation_of_plasmon_and_onset": "in the direction in which the crystal conducts best", "lowest_plasmon_eV": 2.11, "interband_onset_eV": 2.49, "width_of_clear_window_above_plasmon_eV": 0.38, "reflectance_percent": {"450 nm": 20, "550 nm": 15, "633 nm": 29, "650 nm": 31}, "permittivity_at_633_nm": {"ε1": 4.1, "ε2": 1.0}, "dip_in_reflectance": {"wavelength_nm": 550, "reflectance_percent": 15}, "interband_ε2": {"0.5 eV": 0.0, "0.75 eV": 0.0, "1 eV": 0.0, "1.25 eV": 0.0, "1.5 eV": 0.07, "2 eV": 0.95, "3 eV": 3.4, "5 eV": 5.3}, "colour_CIELAB": {"L*": 49, "a*": 17, "b*": -4, "C*": 17}, "sunlight_absorbed_by_an_opaque_piece_percent": 68, "daylight_through_a_10_nm_film_percent": 84, "width_of_hyperbolic_range_eV": 1.66, "absorption_of_a_small_sphere_in_water_um2_per_um3": {"400 to 700 nm": 9.5, "700 to 1350 nm": 13}, "mean_interband_ε2_from_800_to_2500_nm": 0.01}, "ground_state": {"method": "r²SCAN+rVV10", "program": "dft", "energy_above_hull_meV_per_atom": 81, "magnetic_order": "none"}, "notes_on_the_results": {"notes": ["The free electrons' plasma energy is 2.95 eV (5.1 along b, 0.2 at 4° from a and 0.1 nearly perpendicular to the ab plane). The plasmon is given for light polarised in the direction in which the crystal conducts best. With the transitions between bands, the lowest plasmon lies at 2.11 eV, where that polarisation's ε₁ rises through zero and ε₂, with the free electrons' part, is 0.86.", "Up to 8 eV, the mean ε₂ of the transitions between bands has local peaks of 3.5 at 3.0 eV, 6.4 at 4.6 eV and 5.5 at 6.4 eV. For light polarised in the direction in which the crystal conducts best, the ε₂ of the transitions between bands first reaches 1 at 2.49 eV. It stays under 1 from the plasmon up to 2.49 eV, which is a clear window of 0.38 eV.", "At 633 nm, by axis, ε is −1.0 + 0.96i along b, 5.9 + 0.68i at 23° from c and 7.3 + 1.4i at 34° from a. Depending on the polarisation, the reflectance runs from 18 to 47%, a contrast of 29 points.", "Between 0.5 and 5 eV, a small sphere of it in water absorbs with its most prominent peak at 1.68 eV, where its cross-section for each volume is 77 μm² per μm³ and ε is −3.5 + 0.78i for the polarisation that absorbs most. The sphere's plasmon needs ε₁ near −3.5 and a small ε₂.", "From 0.3 eV, the lowest energy that is looked at, to 1.96 eV the crystal is hyperbolic: ε₁ is negative for one polarisation and positive for another, and in both larger in size than ε₂. The loss matters least at 1.25 eV, where ε is −11 + 1.3i along b and 5.2 + 0.00i at 21° from c. Its upper end is set by the negative ε₁, and just beyond it ε is −0.95 + 0.95i along b.", "Its free electrons move almost only along one direction. Such a metal often opens a gap by a Peierls distortion, which needs a larger cell or less symmetry than the relaxation allows."]}, "run_times": {"this_property": ["r²SCAN+rVV10 single point with independent-particle optics (10 atoms, 200 k-points, 100-point k-mesh for the optics, 143 bands, k·p interpolation between the k-points): 71 s on 16 vCPUs (Intel Xeon)."]}}